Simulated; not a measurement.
{"formula": "CoTeO3", "space_group": "Pnma", "property": "altermagnetism and spin splitting", "method": {"name": "r²SCAN+U (U = 2.3 eV on Co)", "program": "dft", "known_error": "Its classing of a given order agreed with a second analysis for all 137 antiferromagnets in our tests, and r²SCAN overstated the largest splitting by 40% in the one metal that we set against photoemission (Yang et al., arXiv:2405.12575)."}, "notes": ["These values belong to the calculated collinear order, which may well not be the real one, and another order would have others.", "A mean splitting is over a k-mesh with points where symmetry allows no splitting, which in our tests made it typically 5% too low, and can hide most of a small one.", "The remaining notes are on the crystal's structure and ground state.", "In our tests on oxides, the gap in r²SCAN with a U missed measured ones by 0.5 eV on average, and was about as often too wide as too narrow.", "r²SCAN+U can choose the wrong magnetic order, or give one to a crystal that really has none."], "caution": "Some of these results are doubtful; see the notes after them.", "values": {"is_altermagnet": true, "largest_spin_moment_within_a_sphere_μB": 2.61, "wave_type": "d", "mean_splitting_in_the_top_1_eV_of_filled_states_eV": 0.024, "mean_splitting_in_the_bottom_1_eV_of_empty_states_eV": 0.019, "largest_splitting_in_those_filled_states_eV": 0.139, "is_clearly_below_other_sorts_of_order": false, "best_other_order_less_best_altermagnet_meV_per_magnetic_atom": 0.4}, "structure": {"cell": {"a": 6.026, "b": 7.54, "c": 5.352}, "sites": [["Co", "4a", 0, 0, 0], ["Te", "4c", 0.0099, 0.25, 0.4867], ["O", "4c", 0.4488, 0.25, 0.6635], ["O", "8d", 0.1837, 0.565, 0.6331]], "relaxed_in": "r²SCAN+U (U = 2.3 eV on Co)", "starting_structure": "a calculated one from the Materials Project"}, "ground_state": {"method": "r²SCAN+U", "program": "dft", "energy_above_hull_meV_per_atom": 41, "magnetic_order": "antiferromagnetic"}, "notes_on_the_results": {"notes": ["In the calculated order, spins are opposed in all of the Co–Co pairs at 3.77 Å and in all at 4.03 Å. The real crystal's pattern can be another.", "It is an altermagnet, of d-wave type. No translation or inversion takes one spin's atoms to the other's, but a twofold screw rotation does. So the two spins' bands are split, with a sign that changes across two surfaces through Γ. Of the orders that were searched, the best that isn't an altermagnet lies within 0.5 meV per Co of it, which is too close to rank. That compares the best order of each sort on the structure and k-points of the search's rougher runs, and so leaves out what each gains by relaxing. An order that alternates from cell to cell is no altermagnet. For each of the 7 distinct ways to double the cell, the one that is most like this order was also run, with no atom moved from this order's own relaxed structure. The lowest of those, which alternates across the (010) planes, lies within 0.5 meV per Co of it, which is too close to rank. The energy that is given for the best other order counts the lowest of the doubled cells too.", "The splittings leave out spin–orbit coupling, and are between each band and the same band of the other spin at its k-point. The largest splitting found in the top 1 eV of the filled states is 0.14 eV, between −0.97 and −0.83 eV from the valence top, at a point near k = (0, 0.25, 0.2). Bands are paired in order of energy, which understates a splitting where they cross. Here k is in the reciprocal axes of the conventional cell."]}, "run_times": {"this_property": ["r²SCAN+U single point, 8 runs (spin-polarised): from 11 s (20 atoms, 96 k-points) to 39 s (40 atoms, 48 k-points) on 16 vCPUs (AMD EPYC), summing to 4.2 min."]}}